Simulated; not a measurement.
{"formula": "NaScCl4", "space_group": "Pbcn", "property": "electronic permittivity and Born charges", "method": {"name": "HSE06 perturbation theory, with the ions held, on the structure from r²SCAN+rVV10", "program": "dft", "known_error": "In our tests of HSE06 on 19 crystals without moments, the electronic permittivity was typically 2% from the measured one, and at worst 35% too low."}, "notes": ["The indices and the reflectance, at normal incidence, hold well below the gap and above the vibrations, and the polarisability is by Clausius and Mossotti's relation. A single permittivity is a mean over directions, and the single index and the reflectance follow from the mean electronic permittivity. The principal indices are listed lowest first, and the birefringence is their spread.", "Tensors have x along a and y in the plane of a and b, and a Born tensor is that of the atom at its site's listed position, with a row for each direction of the field. An element's sites are numbered in the structure's order.", "The structure's stability wasn't tested in HSE06.", "The remaining notes are on the crystal's structure and ground state.", "The gap of a halide in r²SCAN+rVV10 is typically 25 to 35% too narrow, by our tests."], "caution": "The crystal's structure or ground state is in some doubt; see the notes after the results.", "structure": {"cell": {"a": 6.092, "b": 15.35, "c": 6.347}, "sites": [["Na", "4c", 0, 0.1797, 0.25], ["Sc", "4c", 0, 0.4289, 0.25], ["Cl", "8d", 0.2298, 0.4498, 0.574], ["Cl", "8d", 0.239, 0.3205, 0.1038]], "relaxed_in": "r²SCAN+rVV10", "starting_structure": "a measured one from the Crystallography Open Database"}, "values": {"electronic_permittivity": 2.85, "refractive_index": 1.69, "principal_refractive_indices": [1.661, 1.69, 1.71], "birefringence": 0.049, "reflectance_below_the_gap": 0.065, "electronic_polarisability_Å3_per_formula_unit": 13.5, "electronic_permittivity_tensor": [[2.76, 0, 0], [0, 2.86, 0], [0, 0, 2.93]], "born_charges_e": [{"site": "Na", "mean": 1.21, "tensor": [[1.19, 0, 0.11], [0, 1.31, 0], [0.07, 0, 1.15]]}, {"site": "Sc", "mean": 3.3, "tensor": [[2.86, 0, -0.2], [0, 3.34, 0], [-0.21, 0, 3.7]]}, {"site": "Cl1", "mean": -1.14, "tensor": [[-0.95, 0.32, -0.24], [0.27, -0.98, -0.38], [-0.24, -0.41, -1.49]]}, {"site": "Cl2", "mean": -1.11, "tensor": [[-1.08, 0.48, 0.41], [0.44, -1.34, -0.31], [0.41, -0.28, -0.93]]}]}, "ground_state": {"method": "r²SCAN+rVV10", "program": "dft", "energy_above_hull_meV_per_atom": 1, "magnetic_order": "none"}, "notes_on_the_results": {"notes": ["The remaining notes are on the crystal's structure and ground state.", "Learned potentials relaxed some other structures of this formula and put them higher, and DFT didn't calculate them, so one may still be lower."]}, "run_times": {"this_property": ["HSE06 single point (24 atoms, 9 k-points): 18 s on 16 vCPUs (AMD EPYC).", "HSE06 DFPT permittivity and Born charges with their ground state (24 atoms, 9 k-points, further k-points of its own for the field's response): 2.2 min on 32 vCPUs (Intel Xeon).", "Together these used 76 vCPU-minutes."]}}